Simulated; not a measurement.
{"formula": "InAl3P4", "space_group": "P-43m", "property": "point defect", "of": {"defect": "O on P's site"}, "method": {"name": "HSE06 supercell at one k-point, with the atoms relaxed from where r²SCAN left them after a search in PBEsol, and corrected for its size, with r²SCAN's changes of energy in a larger supercell of 96 atoms", "program": "VASP 6.6.1, with our DFT code for the band gap and the permittivities, and pydefect 0.10.1 for the correction", "known_error": "Twenty donors' levels were 0.13 eV from measured ones on average, but the eight deeper than 0.1 eV were 0.3 off and the worst 1.2; those tests had no larger supercell and no relaxation in the hybrid."}, "notes": ["Charges from +1 to −1 were calculated, in a supercell of 48 atoms whose images lie 9.7 Å apart. There, at one mean-value k-point, away from Γ, VASP relaxed eleven defect structures with PBEsol, and then, with r²SCAN, the best at each charge that the defect held. A relaxation stops, often at its first step in the second functional, once it is predicted to gain under 4 meV more in the first or 8 meV in the second, and that gain is counted. One that runs out of steps may have up to 50 meV left. The size correction (after Kumagai and Oba) uses a static permittivity of 10.2.", "Only the nearest neighbours are listed, so longer bonds may be left out.", "The remaining notes are on the crystal's structure and ground state.", "The gap in r²SCAN is typically 20 to 30% too narrow, by our tests."], "caution": "Some of these results are doubtful; see the notes after them.", "structure": {"cell": {"a": 5.58}, "sites": [["In", "1a", 0, 0, 0], ["Al", "3c", 0, 0.5, 0.5], ["P", "4e", 0.261, 0.261, 0.261]], "relaxed_in": "r²SCAN", "starting_structure": "an ordered model of a disordered alloy, made by putting other elements into a structure from the Materials Project or the Crystallography Open Database and relaxing it with the learned potential PET-OMat"}, "values": {"host_band_gap_eV": 2.41, "stable_charges": [1, -1], "transition_levels": [{"charges": "+1/-1", "above_valence_band_eV": 1.52, "below_conduction_band_eV": 0.89}]}, "ground_state": {"method": "r²SCAN", "program": "our DFT code", "energy_above_hull_meV_per_atom": 12, "magnetic_order": "none"}, "notes_on_the_results": {"notes": ["VASP then relaxed the perfect cell and three of the defect's structures in HSE06, on the same lattice. The perfect cell's atoms moved by up to 0.01 Å, which gained 0.00 eV, and the defect's structures were given the same moves beforehand. The valence-band top is the perfect cell's highest level, moved by r²SCAN's step from its k-point to the true top, and the gap of 2.4 eV is HSE06's by our DFT code.", "With r²SCAN, VASP also relaxed the states that are stable or nearly so in a larger supercell, of 96 atoms whose images lie 13.7 Å apart, and corrected them likewise. That changed their energies by +0.04 eV at +1, +0.02 eV at 0 and 0.00 eV at −1. HSE06 wasn't run in that cell, and its energies at those charges are given the same changes.", "As the Fermi level rises through the gap, the defect's charge goes from +1 to −1. (+1/−1) lies 1.52 eV above the valence-band top and 0.89 eV below the conduction-band bottom. It takes more than one electron at once (negative U), and there the charge 0 lies 0.14 eV higher.", "Counting from the valence-band top, the study from r²SCAN's energies, in the same gap, has (+1/−1) at 1.49 eV.", "At a charge of +1, it has 2 Al at 1.85 Å and 1 In at 2.39 Å, where P had 3 Al at 2.38 Å and 1 In at 2.52 Å, and lies 0.6 Å off the site. At a charge of −1, it has 2 Al at 1.76 Å and 1 In at 2.59 Å, where P had 3 Al at 2.38 Å and 1 In at 2.52 Å, and lies 1.0 Å off the site, and one In atom has moved 0.8 Å towards the defect's site.", "The defect's own relaxation in HSE06 gained 0.01 eV at +1, 0.01 eV at 0 and 0.01 eV at −1.", "The following capture's numbers are only for information, and aren't settled, since one of its two states isn't counted as stable. At a charge of −1 the defect can capture a hole from the valence-band top, which frees 1.38 eV. The atoms then move, by 5.5 amu^½ Å in mass-weighted distance, and give 0.69 eV to phonons, so the emission peaks at 0.69 eV. Of that relaxation, 0.05 eV is the correction for the cell's size, mostly for the ions' polarisation beyond it. The motion and its forces are only those within the cell. By the forces that set off that motion, the phonons' mean energy is 29 meV, and so the Huang–Rhys factor is 24. That makes the band 0.33 eV wide at half its height in the cold, and 0.47 eV at 300 K. The two states' parabolas cross 0.17 eV up, which is the classical barrier to capture without light. Any error in HSE06's gap passes into these energies. This capture is at the level (0/−1), 1.38 eV above the valence-band top and 1.03 eV below the conduction-band bottom. That isn't among the levels above, since the state at a charge of 0 misses being stable by 0.14 eV where it comes nearest. In that state, with one unpaired electron and 61% of the atoms' spin on one Al, one In and one O, it has 2 Al at 1.82 Å and 1 In at 2.42 Å, where P had 3 Al at 2.38 Å and 1 In at 2.52 Å, and lies 0.7 Å off the site.", "HSE06 often makes so wide a gap too narrow, by a few tenths of an eV or, in the widest, by over 2 eV, so levels may lie further from one edge or both than is given, and one just inside the true gap may be missed."]}, "run_times": {"this_property": ["Our DFT code, r²SCAN single point (8 atoms, 54 k-points): 6 s on 4 vCPUs (AMD EPYC).", "Our DFT code, HSE06 single point (8 atoms, 54 k-points): 10 s on 16 vCPUs (AMD EPYC).", "Our DFT code, r²SCAN single point with band energies (8 atoms, 108 k-points, bands at 4 k-points): 5 s on 4 vCPUs (AMD EPYC).", "Our DFT code, r²SCAN DFPT Γ-point phonons, permittivity and Born charges with their ground state (8 atoms, 5×5×5 k-mesh, 5×5×5 k-mesh for the density and further k-points of its own for the field's response): 13 s on 16 vCPUs (AMD EPYC).", "pydefect, finite-size charge corrections, 15 runs: 2 to 3 s each on 4 vCPUs, summing to 37 s.", "Its runs, timed or not, include those on the perfect crystal, and the semilocal search for the defect's structures."]}}